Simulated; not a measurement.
{"material": "amorphous Al₀.₆Mg₀.₄O₀.₉₅N₀.₂₄ on GaN", "family": "amorphous insulators on GaN and silicon carbide", "design": {"channel": "GaN", "host": "Al", "guest": "Mg", "share": 0.4, "nitrogen": 0.2}, "what": "one periodic stack of amorphous Al₀.₆Mg₀.₄O₀.₉₅N₀.₂₄ and GaN(0001), with two interfaces", "formula": "Al39Ga120Mg26H18N137O68", "method": "Quenched from the melt with the learned potential PET-MAD, and partly relaxed in r²SCAN with the channel's inner planes held. The barriers use this stack's line-up, HSE06 edges for the channel, and dielectric-dependent PBE0 edges for the vibrating glass. The channel is two mirrored halves, whose backs are capped with hydrogen and face each other across a gap.", "check_against_measurements": {"summary": "Barriers for holes were compared with 18 photoemission values from three groups, mostly of simple oxides on GaN. A change of insulator within one group's values was 0.63 eV off, against 1.03 eV for predicting no change, but among the metal oxides alone it was hardly better than predicting no change. Barriers for electrons failed the same check (1.6 eV off, no better than no change), and oxynitrides, the interface's own dipole and the other properties are unchecked.", "properties": {"barrier for holes": {"bar": "missed, with an error in a change of 0.63 eV, where 0.5 was allowed and predicting no change gives 1.03", "least_change_taken_as_resolved": "0.65 eV"}}, "failed": {"barrier for electrons": "an error in a change of 1.63 eV, against a bar of 0.50 and 1.60 for predicting no change"}}, "known_limit": "Against 12 measured cases on GaN and SiC, ten of this method's conduction edges were within about 0.8 eV, as often high as low. MgO's was about 3 eV too low, and that of an oxide of Al and Ti 1.5 eV too high. So a change in the barrier for electrons between insulators was no better than predicting none.", "caveats": ["By our own rule, a cell is partly crystallised if its cations' strongest Bragg peak is over half a perfect crystal's. Glassy ones have 0.15 to 0.4 of it, and some lie between.", "The hybrid's gaps of these glasses can miss those of real films by about 2 eV either way. Silica's is 9.9 eV against a measured 8.9 (Afanas'ev and Stesmans, 2000), and MgO's barriers on GaN are 2.3 eV for holes and 0.1 for electrons, against a measured 1.2 and 2.8 (Supardan and colleagues, 2019)."], "against_photoemission": "This very pair wasn't compared. In the check's Al₂O₃ on GaN, the insulator's conduction edge over the channel's valence edge is 0.13 eV above the median of 3 series of measurements (whose values span 0.8 eV), and the barrier for holes is within 0.1 eV of the median of 2 series of measurements (whose values span 0.8 eV). In the check's Al₀.₆₄Ti₀.₃₆O₁.₆₈ on GaN, the insulator's conduction edge over the channel's valence edge is 1.55 eV above one group's measured value, and the barrier for holes is 0.66 eV above one group's measured value. Nitrogen moves the valence edge, and this design may miss by another amount.", "quench_ps": 14.1, "partly_crystallised": false, "strongest_bragg_peak_of_the_cations": 0.214, "barriers_ev": {"electrons": 2.023, "holes": 0.105}, "r2scan_gap_at_one_k_point_ev": 1.183, "largest_force_left_ev_angstrom": 0.046, "structure_from_learned_potential": {"lattice_angstrom": [[9.567, 5.524, 0.0], [-9.567, 5.524, 0.0], [0.0, 0.0, 46.988]], "sites_fractional": [["Ga", 0.9869, 0.493, 0.5978], ["Ga", 0.161, 0.8265, 0.6016], ["Ga", 0.9906, 0.9958, 0.5973], ["Ga", 0.1625, 0.3346, 0.5937], ["Ga", 0.3278, 0.6685, 0.5947], ["Ga", 0.3245, 0.1601, 0.5933], ["Ga", 0.4929, 0.5002, 0.5961], ["Ga", 0.66, 0.8293, 0.5966], ["Ga", 0.499, 0.0013, 0.5953], ["Ga", 0.6526, 0.3297, 0.5985], ["Ga", 0.8246, 0.666, 0.5984], ["Ga", 0.8278, 0.163, 0.5945], ["N", 0.1554, 0.6598, 0.5847], ["N", 0.3273, 0.9923, 0.5834], ["N", 0.157, 0.1633, 0.5831], ["N", 0.3291, 0.5021, 0.5821], ["N", 0.4957, 0.8333, 0.5825], ["N", 0.4911, 0.3322, 0.5824], ["N", 0.6606, 0.6644, 0.5828], ["N", 0.8254, 0.9954, 0.5823], ["N", 0.6634, 0.1696, 0.5832], ["N", 0.8231, 0.4975, 0.585], ["N", 0.9962, 0.8302, 0.5849], ["N", 0.9932, 0.3323, 0.5825], ["Ga", 0.1645, 0.6662, 0.5424], ["Ga", 0.332, 0.9975, 0.5418], ["Ga", 0.1647, 0.1656, 0.5413], ["Ga", 0.3338, 0.5007, 0.5409], ["Ga", 0.5003, 0.8335, 0.5412], ["Ga", 0.4999, 0.3339, 0.5413], ["Ga", 0.6666, 0.6666, 0.5416], ["Ga", 0.8326, 0.999, 0.5413], ["Ga", 0.6662, 0.1676, 0.5415], ["Ga", 0.8318, 0.4999, 0.5426], ["Ga", 1.0, 0.8326, 0.5429], ["Ga", 0.999, 0.3339, 0.5412], ["N", 0.0, 0.5, 0.5282], ["N", 0.1667, 0.8333, 0.5282], ["N", 0.0, 0.0, 0.5282], ["N", 0.1667, 0.3333, 0.5282], ["N", 0.3333, 0.6667, 0.5282], ["N", 0.3333, 0.1667, 0.5282], ["N", 0.5, 0.5, 0.5282], ["N", 0.6667, 0.8333, 0.5282], ["N", 0.5, 0.0, 0.5282], ["N", 0.6667, 0.3333, 0.5282], ["N", 0.8333, 0.6667, 0.5282], ["N", 0.8333, 0.1667, 0.5282], ["Ga", 0.0, 0.5, 0.4866], ["Ga", 0.1667, 0.8333, 0.4866], ["Ga", 0.0, 0.0, 0.4866], ["Ga", 0.1667, 0.3333, 0.4866], ["Ga", 0.3333, 0.6667, 0.4866], ["Ga", 0.3333, 0.1667, 0.4866], ["Ga", 0.5, 0.5, 0.4866], ["Ga", 0.6667, 0.8333, 0.4866], ["Ga", 0.5, 0.0, 0.4866], ["Ga", 0.6667, 0.3333, 0.4866], ["Ga", 0.8333, 0.6667, 0.4866], ["Ga", 0.8333, 0.1667, 0.4866], ["N", 0.1667, 0.6667, 0.4729], ["N", 0.3333, 1.0, 0.4729], ["N", 0.1667, 0.1667, 0.4729], ["N", 0.3333, 0.5, 0.4729], ["N", 0.5, 0.8333, 0.4729], ["N", 0.5, 0.3333, 0.4729], ["N", 0.6667, 0.6667, 0.4729], ["N", 0.8333, 1.0, 0.4729], ["N", 0.6667, 0.1667, 0.4729], ["N", 0.8333, 0.5, 0.4729], ["N", 0.0, 0.8333, 0.4729], ["N", 1.0, 0.3333, 0.4729], ["Ga", 0.1667, 0.6667, 0.4313], ["Ga", 0.3333, 1.0, 0.4313], ["Ga", 0.1667, 0.1667, 0.4313], ["Ga", 0.3333, 0.5, 0.4313], ["Ga", 0.5, 0.8333, 0.4313], ["Ga", 0.5, 0.3333, 0.4313], ["Ga", 0.6667, 0.6667, 0.4313], ["Ga", 0.8333, 1.0, 0.4313], ["Ga", 0.6667, 0.1667, 0.4313], ["Ga", 0.8333, 0.5, 0.4313], ["Ga", 0.0, 0.8333, 0.4313], ["Ga", 1.0, 0.3333, 0.4313], ["N", 0.0, 0.5, 0.4177], ["N", 0.1667, 0.8333, 0.4177], ["N", 0.0, 0.0, 0.4177], ["N", 0.1667, 0.3333, 0.4177], ["N", 0.3333, 0.6667, 0.4177], ["N", 0.3333, 0.1667, 0.4177], ["N", 0.5, 0.5, 0.4177], ["N", 0.6667, 0.8333, 0.4177], ["N", 0.5, 0.0, 0.4177], ["N", 0.6667, 0.3333, 0.4177], ["N", 0.8333, 0.6667, 0.4177], ["N", 0.8333, 0.1667, 0.4177], ["Ga", 0.0, 0.5, 0.376], ["Ga", 0.1667, 0.8333, 0.376], ["Ga", 0.0, 0.0, 0.376], ["Ga", 0.1667, 0.3333, 0.376], ["Ga", 0.3333, 0.6667, 0.376], ["Ga", 0.3333, 0.1667, 0.376], ["Ga", 0.5, 0.5, 0.376], ["Ga", 0.6667, 0.8333, 0.376], ["Ga", 0.5, 0.0, 0.376], ["Ga", 0.6667, 0.3333, 0.376], ["Ga", 0.8333, 0.6667, 0.376], ["Ga", 0.8333, 0.1667, 0.376], ["N", 0.1667, 0.6667, 0.3624], ["N", 0.3333, 1.0, 0.3624], ["N", 0.1667, 0.1667, 0.3624], ["N", 0.3333, 0.5, 0.3624], ["N", 0.5, 0.8333, 0.3624], ["N", 0.5, 0.3333, 0.3624], ["N", 0.6667, 0.6667, 0.3624], ["N", 0.8333, 1.0, 0.3624], ["N", 0.6667, 0.1667, 0.3624], ["N", 0.8333, 0.5, 0.3624], ["N", 0.0, 0.8333, 0.3624], ["N", 1.0, 0.3333, 0.3624], ["H", 0.3333, 1.0, 0.3407], ["H", 0.1667, 0.1667, 0.3407], ["H", 0.3333, 0.5, 0.3407], ["H", 0.5, 0.8333, 0.3407], ["H", 0.6667, 0.6667, 0.3407], ["H", 0.6667, 0.1667, 0.3407], ["H", 0.8333, 0.5, 0.3407], ["H", 0.0, 0.8333, 0.3407], ["H", 1.0, 0.3333, 0.3407], ["Ga", 0.0075, 0.5043, 0.004], ["Ga", 0.172, 0.8371, 0.0008], ["Ga", 0.0096, 0.0025, 0.9981], ["Ga", 0.1744, 0.3369, 0.0001], ["Ga", 0.3383, 0.6687, 0.002], ["Ga", 0.3427, 0.1718, 0.0022], ["Ga", 0.5056, 0.5068, 0.9998], ["Ga", 0.675, 0.8424, 0.9977], ["Ga", 0.5076, 0.0054, 0.9995], ["Ga", 0.6704, 0.3374, 0.0052], ["Ga", 0.8411, 0.6757, 0.9983], ["Ga", 0.8427, 0.1727, 0.0004], ["N", 0.1741, 0.6727, 0.0149], ["N", 0.3396, 0.0017, 0.0137], ["N", 0.173, 0.1697, 0.0136], ["N", 0.3386, 0.5035, 0.0145], ["N", 0.5063, 0.8378, 0.0123], ["N", 0.5049, 0.3418, 0.0152], ["N", 0.6742, 0.6747, 0.0123], ["N", 0.8415, 0.0044, 0.0129], ["N", 0.6739, 0.1694, 0.0144], ["N", 0.8393, 0.5074, 0.0143], ["N", 0.0057, 0.8359, 0.0139], ["N", 0.0084, 0.3374, 0.0142], ["Ga", 0.1682, 0.6683, 0.0562], ["Ga", 0.3341, 0.9998, 0.0555], ["Ga", 0.1665, 0.1664, 0.0551], ["Ga", 0.3339, 0.4998, 0.0557], ["Ga", 0.5018, 0.8343, 0.0549], ["Ga", 0.4997, 0.3349, 0.0563], ["Ga", 0.668, 0.6681, 0.0545], ["Ga", 0.8345, 0.9999, 0.0546], ["Ga", 0.6676, 0.1659, 0.0559], ["Ga", 0.8344, 0.5024, 0.056], ["Ga", 0.0003, 0.8337, 0.0552], ["Ga", 0.0011, 0.333, 0.0558], ["N", 0.0, 0.5, 0.0689], ["N", 0.1667, 0.8333, 0.0689], ["N", 0.0, 0.0, 0.0689], ["N", 0.1667, 0.3333, 0.0689], ["N", 0.3333, 0.6667, 0.0689], ["N", 0.3333, 0.1667, 0.0689], ["N", 0.5, 0.5, 0.0689], ["N", 0.6667, 0.8333, 0.0689], ["N", 0.5, 0.0, 0.0689], ["N", 0.6667, 0.3333, 0.0689], ["N", 0.8333, 0.6667, 0.0689], ["N", 0.8333, 0.1667, 0.0689], ["Ga", 0.0, 0.5, 0.1105], ["Ga", 0.1667, 0.8333, 0.1105], ["Ga", 0.0, 0.0, 0.1105], ["Ga", 0.1667, 0.3333, 0.1105], ["Ga", 0.3333, 0.6667, 0.1105], ["Ga", 0.3333, 0.1667, 0.1105], ["Ga", 0.5, 0.5, 0.1105], ["Ga", 0.6667, 0.8333, 0.1105], ["Ga", 0.5, 0.0, 0.1105], ["Ga", 0.6667, 0.3333, 0.1105], ["Ga", 0.8333, 0.6667, 0.1105], ["Ga", 0.8333, 0.1667, 0.1105], ["N", 0.1667, 0.6667, 0.1242], ["N", 0.3333, 1.0, 0.1242], ["N", 0.1667, 0.1667, 0.1242], ["N", 0.3333, 0.5, 0.1242], ["N", 0.5, 0.8333, 0.1242], ["N", 0.5, 0.3333, 0.1242], ["N", 0.6667, 0.6667, 0.1242], ["N", 0.8333, 1.0, 0.1242], ["N", 0.6667, 0.1667, 0.1242], ["N", 0.8333, 0.5, 0.1242], ["N", 0.0, 0.8333, 0.1242], ["N", 1.0, 0.3333, 0.1242], ["Ga", 0.1667, 0.6667, 0.1658], ["Ga", 0.3333, 1.0, 0.1658], ["Ga", 0.1667, 0.1667, 0.1658], ["Ga", 0.3333, 0.5, 0.1658], ["Ga", 0.5, 0.8333, 0.1658], ["Ga", 0.5, 0.3333, 0.1658], ["Ga", 0.6667, 0.6667, 0.1658], ["Ga", 0.8333, 1.0, 0.1658], ["Ga", 0.6667, 0.1667, 0.1658], ["Ga", 0.8333, 0.5, 0.1658], ["Ga", 0.0, 0.8333, 0.1658], ["Ga", 1.0, 0.3333, 0.1658], ["N", 0.0, 0.5, 0.1794], ["N", 0.1667, 0.8333, 0.1794], ["N", 0.0, 0.0, 0.1794], ["N", 0.1667, 0.3333, 0.1794], ["N", 0.3333, 0.6667, 0.1794], ["N", 0.3333, 0.1667, 0.1794], ["N", 0.5, 0.5, 0.1794], ["N", 0.6667, 0.8333, 0.1794], ["N", 0.5, 0.0, 0.1794], ["N", 0.6667, 0.3333, 0.1794], ["N", 0.8333, 0.6667, 0.1794], ["N", 0.8333, 0.1667, 0.1794], ["Ga", 0.0, 0.5, 0.2211], ["Ga", 0.1667, 0.8333, 0.2211], ["Ga", 0.0, 0.0, 0.2211], ["Ga", 0.1667, 0.3333, 0.2211], ["Ga", 0.3333, 0.6667, 0.2211], ["Ga", 0.3333, 0.1667, 0.2211], ["Ga", 0.5, 0.5, 0.2211], ["Ga", 0.6667, 0.8333, 0.2211], ["Ga", 0.5, 0.0, 0.2211], ["Ga", 0.6667, 0.3333, 0.2211], ["Ga", 0.8333, 0.6667, 0.2211], ["Ga", 0.8333, 0.1667, 0.2211], ["N", 0.1667, 0.6667, 0.2347], ["N", 0.3333, 1.0, 0.2347], ["N", 0.1667, 0.1667, 0.2347], ["N", 0.3333, 0.5, 0.2347], ["N", 0.5, 0.8333, 0.2347], ["N", 0.5, 0.3333, 0.2347], ["N", 0.6667, 0.6667, 0.2347], ["N", 0.8333, 1.0, 0.2347], ["N", 0.6667, 0.1667, 0.2347], ["N", 0.8333, 0.5, 0.2347], ["N", 0.0, 0.8333, 0.2347], ["N", 1.0, 0.3333, 0.2347], ["H", 0.3333, 1.0, 0.2564], ["H", 0.1667, 0.1667, 0.2564], ["H", 0.3333, 0.5, 0.2564], ["H", 0.5, 0.8333, 0.2564], ["H", 0.6667, 0.6667, 0.2564], ["H", 0.6667, 0.1667, 0.2564], ["H", 0.8333, 0.5, 0.2564], ["H", 0.0, 0.8333, 0.2564], ["H", 1.0, 0.3333, 0.2564], ["O", 0.951, 0.577, 0.7699], ["Mg", 0.6975, 0.3687, 0.8883], ["Al", 0.3243, 0.6555, 0.8898], ["Al", 0.1026, 0.9015, 0.7074], ["O", 0.164, 0.3734, 0.6327], ["O", 0.7193, 0.5396, 0.7352], ["O", 0.9546, 0.0358, 0.8993], ["O", 0.3659, 0.2895, 0.6808], ["Al", 0.8885, 0.1397, 0.8852], ["Mg", 0.5235, 0.3802, 0.7574], ["O", 0.4783, 0.8196, 0.9], ["Mg", 0.5755, 0.378, 0.832], ["O", 0.9565, 0.9796, 0.6361], ["Al", 0.157, 0.4034, 0.7102], ["O", 0.054, 0.865, 0.9053], ["Mg", 0.0868, 0.7518, 0.7958], ["O", 0.1298, 0.4859, 0.7394], ["O", 0.3322, 0.237, 0.7691], ["O", 0.0745, 0.2241, 0.8053], ["O", 0.8387, 0.364, 0.7323], ["O", 0.9445, 0.4431, 0.6383], ["Al", 0.8372, 0.3927, 0.7694], ["Al", 0.1631, 0.6567, 0.9481], ["Mg", 0.9698, 0.039, 0.8305], ["Mg", 0.2448, 0.6085, 0.8273], ["Mg", 0.6712, 0.6832, 0.9416], ["O", 0.4501, 0.8177, 0.6863], ["N", 0.2847, 0.5394, 0.6853], ["O", 0.5406, 0.2838, 0.7231], ["Al", 0.1181, 0.045, 0.8896], ["Al", 0.3373, 0.5078, 0.9469], ["Al", 0.4117, 0.1838, 0.8901], ["O", 0.3048, 0.6416, 0.9623], ["Mg", 0.1519, 0.1939, 0.683], ["Al", 0.5758, 0.1464, 0.6598], ["O", 0.7333, 0.3312, 0.8413], ["Mg", 0.3803, 0.9142, 0.7162], ["O", 0.3884, 0.2282, 0.8224], ["Al", 0.9045, 0.4905, 0.8424], ["Al", 0.9968, 0.483, 0.9004], ["Mg", 0.5793, 0.934, 0.9326], ["O", 0.8703, 0.1815, 0.9615], ["O", 0.675, 0.3455, 0.9654], ["Mg", 0.385, 0.0959, 0.7836], ["O", 0.4301, 0.6646, 0.7386], ["N", 0.4773, 0.4989, 0.6373], ["Mg", 0.1906, 0.8131, 0.8842], ["Al", 0.6551, 0.9377, 0.8145], ["O", 0.9781, 0.3114, 0.9019], ["Mg", 0.5049, 0.6091, 0.8162], ["Al", 0.3922, 0.1771, 0.7037], ["Mg", 0.9406, 0.159, 0.7723], ["N", 0.8495, 0.6693, 0.9562], ["Al", 0.7176, 0.3997, 0.7147], ["Mg", 0.9744, 0.8304, 0.6566], ["O", 0.0442, 0.4587, 0.8365], ["Al", 0.6423, 0.6586, 0.6516], ["O", 0.3492, 0.6823, 0.6353], ["N", 0.5505, 0.0341, 0.8119], ["O", 0.5586, 0.556, 0.7762], ["O", 0.685, 0.8616, 0.9575], ["Al", 0.8477, 0.2482, 0.9303], ["O", 0.4115, 0.959, 0.7568], ["N", 0.668, 0.7018, 0.8995], ["Al", 0.8142, 0.9923, 0.6498], ["O", 0.1899, 0.2708, 0.724], ["O", 0.2634, 0.1745, 0.9077], ["Mg", 0.2729, 0.5746, 0.7684], ["O", 0.7295, 0.2522, 0.68], ["O", 0.8924, 0.5185, 0.8782], ["O", 0.8778, 0.8547, 0.8488], ["O", 0.4433, 0.6243, 0.86], ["N", 0.6641, 0.3498, 0.7851], ["O", 0.808, 0.5186, 0.6865], ["Al", 0.5703, 0.7107, 0.7622], ["O", 0.7763, 0.9997, 0.6852], ["Al", 0.8362, 0.7152, 0.8275], ["O", 0.305, 0.495, 0.8048], ["O", 0.243, 0.0511, 0.726], ["O", 0.8615, 0.2738, 0.7941], ["O", 0.7989, 0.6669, 0.6382], ["O", 0.6088, 0.6583, 0.6899], ["Al", 0.7525, 0.6876, 0.7153], ["O", 0.3287, 0.1597, 0.6324], ["O", 0.2523, 0.7189, 0.7922], ["O", 0.9543, 0.6516, 0.8283], ["Al", 0.9842, 0.2922, 0.823], ["N", 0.0238, 0.2842, 0.6849], ["O", 0.8809, 0.7693, 0.7914], ["O", 0.8223, 0.9877, 0.7986], ["N", 0.6532, 0.8258, 0.6378], ["N", 0.534, 0.7864, 0.7934], ["O", 0.4994, 0.5384, 0.9609], ["Mg", 0.8627, 0.8115, 0.8879], ["O", 0.159, 0.7713, 0.7081], ["Al", 0.8639, 0.8935, 0.7722], ["O", 0.2081, 0.346, 0.961], ["O", 0.854, 0.1585, 0.6339], ["Mg", 0.2205, 0.7088, 0.6706], ["Al", 0.7893, 0.4113, 0.6582], ["Al", 0.5258, 0.1916, 0.9497], ["Al", 0.8341, 0.4961, 0.9537], ["Al", 0.4491, 0.6648, 0.7018], ["O", 0.0278, 0.0312, 0.7618], ["Mg", 0.2105, 0.1784, 0.9468], ["Al", 0.9947, 0.3155, 0.6496], ["N", 0.3375, 0.0191, 0.87], ["Mg", 0.2775, 0.3059, 0.8035], ["N", 0.6183, 0.3153, 0.6389], ["N", 0.9159, 0.8374, 0.7021], ["O", 0.5285, 0.0379, 0.9602], ["Mg", 0.4929, 0.5132, 0.8865], ["O", 0.0028, 0.5199, 0.9643], ["Al", 0.3192, 0.5106, 0.6494], ["O", 0.5206, 0.3575, 0.8749], ["N", 0.0303, 0.9965, 0.9583], ["N", 0.1591, 0.6366, 0.9099], ["Mg", 0.8709, 0.0141, 0.9418], ["O", 0.7513, 0.0864, 0.9118], ["Mg", 0.4586, 0.9359, 0.8553], ["Al", 0.0212, 0.8364, 0.9448], ["Mg", 0.8401, 0.2031, 0.7059], ["O", 0.5326, 0.002, 0.6354], ["N", 0.4173, 0.0573, 0.6812], ["O", 0.9013, 0.1629, 0.8491], ["O", 0.1581, 0.8089, 0.9601], ["O", 0.6363, 0.9109, 0.852], ["Al", 0.6778, 0.2219, 0.8087], ["Al", 0.1878, 0.1487, 0.7472], ["O", 0.2216, 0.9537, 0.807], ["O", 0.3441, 0.5231, 0.9102], ["Al", 0.5876, 0.7779, 0.8772], ["O", 0.6631, 0.5803, 0.8293], ["Al", 0.4252, 0.8711, 0.7866], ["O", 0.143, 0.0117, 0.6762], ["Al", 0.2705, 0.0614, 0.8373], ["Al", 0.2722, 0.0069, 0.6551], ["Mg", 0.0297, 0.5841, 0.7315], ["O", 0.5502, 0.2098, 0.9134], ["Al", 0.8301, 0.951, 0.7164], ["O", 0.3753, 0.184, 0.9634], ["Al", 0.4562, 0.3259, 0.6483], ["Mg", 0.7555, 0.5783, 0.777], ["N", 0.7358, 0.8058, 0.7431], ["O", 0.2825, 0.7359, 0.8594], ["Al", 0.5035, 0.8406, 0.6501], ["N", 0.1655, 0.827, 0.6416], ["O", 0.1354, 0.082, 0.8533], ["O", 0.834, 0.3992, 0.9235], ["O", 0.8531, 0.0958, 0.7366]]}, "structure_after_r2scan": {"lattice_angstrom": [[9.567, 5.524, 0.0], [-9.567, 5.524, 0.0], [0.0, 0.0, 46.988]], "sites_fractional": [["Ga", 0.9871, 0.4912, 0.598], ["Ga", 0.1619, 0.8251, 0.6018], ["Ga", 0.9911, 0.9941, 0.5975], ["Ga", 0.1629, 0.3338, 0.594], ["Ga", 0.3283, 0.6665, 0.5953], ["Ga", 0.325, 0.1588, 0.5937], ["Ga", 0.4935, 0.4985, 0.5965], ["Ga", 0.6604, 0.8276, 0.597], ["Ga", 0.4996, 0.9994, 0.5955], ["Ga", 0.6527, 0.3277, 0.5986], ["Ga", 0.8254, 0.6651, 0.5985], ["Ga", 0.8292, 0.1614, 0.5948], ["N", 0.1562, 0.6581, 0.5848], ["N", 0.3286, 0.9916, 0.5834], ["N", 0.1576, 0.1625, 0.5833], ["N", 0.3299, 0.5009, 0.5821], ["N", 0.4959, 0.8315, 0.5826], ["N", 0.4914, 0.3306, 0.5824], ["N", 0.661, 0.6629, 0.5829], ["N", 0.8259, 0.9936, 0.5823], ["N", 0.6644, 0.1678, 0.5833], ["N", 0.8236, 0.4962, 0.585], ["N", 0.9969, 0.829, 0.5848], ["N", 0.9937, 0.3312, 0.5825], ["Ga", 0.1646, 0.666, 0.5427], ["Ga", 0.3321, 0.9975, 0.542], ["Ga", 0.1647, 0.1655, 0.5416], ["Ga", 0.3339, 0.5007, 0.5411], ["Ga", 0.5003, 0.8334, 0.5415], ["Ga", 0.4999, 0.3338, 0.5416], ["Ga", 0.6666, 0.6665, 0.5418], ["Ga", 0.8326, 0.9987, 0.5415], ["Ga", 0.6664, 0.1675, 0.5418], ["Ga", 0.8318, 0.4999, 0.5428], ["Ga", 0.0, 0.8324, 0.5431], ["Ga", 0.9991, 0.3339, 0.5413], ["N", 0.0, 0.5, 0.5282], ["N", 0.1667, 0.8333, 0.5282], ["N", 0.0, 0.0, 0.5282], ["N", 0.1667, 0.3333, 0.5282], ["N", 0.3333, 0.6667, 0.5282], ["N", 0.3333, 0.1667, 0.5282], ["N", 0.5, 0.5, 0.5282], ["N", 0.6667, 0.8333, 0.5282], ["N", 0.5, 0.0, 0.5282], ["N", 0.6667, 0.3333, 0.5282], ["N", 0.8333, 0.6667, 0.5282], ["N", 0.8333, 0.1667, 0.5282], ["Ga", 0.0, 0.5, 0.4866], ["Ga", 0.1667, 0.8333, 0.4866], ["Ga", 0.0, 0.0, 0.4866], ["Ga", 0.1667, 0.3333, 0.4866], ["Ga", 0.3333, 0.6667, 0.4866], ["Ga", 0.3333, 0.1667, 0.4866], ["Ga", 0.5, 0.5, 0.4866], ["Ga", 0.6667, 0.8333, 0.4866], ["Ga", 0.5, 0.0, 0.4866], ["Ga", 0.6667, 0.3333, 0.4866], ["Ga", 0.8333, 0.6667, 0.4866], ["Ga", 0.8333, 0.1667, 0.4866], ["N", 0.1667, 0.6667, 0.4729], ["N", 0.3333, 1.0, 0.4729], ["N", 0.1667, 0.1667, 0.4729], ["N", 0.3333, 0.5, 0.4729], ["N", 0.5, 0.8333, 0.4729], ["N", 0.5, 0.3333, 0.4729], ["N", 0.6667, 0.6667, 0.4729], ["N", 0.8333, 1.0, 0.4729], ["N", 0.6667, 0.1667, 0.4729], ["N", 0.8333, 0.5, 0.4729], ["N", 0.0, 0.8333, 0.4729], ["N", 1.0, 0.3333, 0.4729], ["Ga", 0.1667, 0.6667, 0.4313], ["Ga", 0.3333, 1.0, 0.4313], ["Ga", 0.1667, 0.1667, 0.4313], ["Ga", 0.3333, 0.5, 0.4313], ["Ga", 0.5, 0.8333, 0.4313], ["Ga", 0.5, 0.3333, 0.4313], ["Ga", 0.6667, 0.6667, 0.4313], ["Ga", 0.8333, 1.0, 0.4313], ["Ga", 0.6667, 0.1667, 0.4313], ["Ga", 0.8333, 0.5, 0.4313], ["Ga", 0.0, 0.8333, 0.4313], ["Ga", 1.0, 0.3333, 0.4313], ["N", 0.0, 0.5, 0.4177], ["N", 0.1667, 0.8333, 0.4177], ["N", 0.0, 0.0, 0.4177], ["N", 0.1667, 0.3333, 0.4177], ["N", 0.3333, 0.6667, 0.4177], ["N", 0.3333, 0.1667, 0.4177], ["N", 0.5, 0.5, 0.4177], ["N", 0.6667, 0.8333, 0.4177], ["N", 0.5, 0.0, 0.4177], ["N", 0.6667, 0.3333, 0.4177], ["N", 0.8333, 0.6667, 0.4177], ["N", 0.8333, 0.1667, 0.4177], ["Ga", 0.0, 0.5, 0.376], ["Ga", 0.1667, 0.8333, 0.376], ["Ga", 0.0, 0.0, 0.376], ["Ga", 0.1667, 0.3333, 0.376], ["Ga", 0.3333, 0.6667, 0.376], ["Ga", 0.3333, 0.1667, 0.376], ["Ga", 0.5, 0.5, 0.376], ["Ga", 0.6667, 0.8333, 0.376], ["Ga", 0.5, 0.0, 0.376], ["Ga", 0.6667, 0.3333, 0.376], ["Ga", 0.8333, 0.6667, 0.376], ["Ga", 0.8333, 0.1667, 0.376], ["N", 0.1667, 0.6667, 0.3624], ["N", 0.3333, 1.0, 0.3624], ["N", 0.1667, 0.1667, 0.3624], ["N", 0.3333, 0.5, 0.3624], ["N", 0.5, 0.8333, 0.3624], ["N", 0.5, 0.3333, 0.3624], ["N", 0.6667, 0.6667, 0.3624], ["N", 0.8333, 1.0, 0.3624], ["N", 0.6667, 0.1667, 0.3624], ["N", 0.8333, 0.5, 0.3624], ["N", 0.0, 0.8333, 0.3624], ["N", 1.0, 0.3333, 0.3624], ["H", 0.3333, 1.0, 0.3407], ["H", 0.1667, 0.1667, 0.3407], ["H", 0.3333, 0.5, 0.3407], ["H", 0.5, 0.8333, 0.3407], ["H", 0.6667, 0.6667, 0.3407], ["H", 0.6667, 0.1667, 0.3407], ["H", 0.8333, 0.5, 0.3407], ["H", 0.0, 0.8333, 0.3407], ["H", 1.0, 0.3333, 0.3407], ["Ga", 0.007, 0.5033, 0.0037], ["Ga", 0.1718, 0.8357, 0.0005], ["Ga", 0.0091, 0.001, 0.9979], ["Ga", 0.1744, 0.3357, 0.0], ["Ga", 0.3376, 0.6671, 0.0019], ["Ga", 0.3423, 0.1708, 0.0018], ["Ga", 0.5054, 0.506, 0.9998], ["Ga", 0.6749, 0.8415, 0.9978], ["Ga", 0.5074, 0.0044, 0.9995], ["Ga", 0.6702, 0.3365, 0.0048], ["Ga", 0.8411, 0.674, 0.998], ["Ga", 0.8426, 0.1716, 0.0002], ["N", 0.1737, 0.6716, 0.0148], ["N", 0.3393, 0.0007, 0.0137], ["N", 0.173, 0.1688, 0.0136], ["N", 0.3386, 0.5026, 0.0147], ["N", 0.5058, 0.8366, 0.0124], ["N", 0.5049, 0.3409, 0.0151], ["N", 0.6743, 0.6738, 0.0124], ["N", 0.8414, 0.0038, 0.013], ["N", 0.6739, 0.1689, 0.0144], ["N", 0.839, 0.5059, 0.0144], ["N", 0.0058, 0.8345, 0.0139], ["N", 0.0085, 0.3368, 0.0142], ["Ga", 0.1681, 0.6682, 0.056], ["Ga", 0.3339, 0.9996, 0.0552], ["Ga", 0.1665, 0.1664, 0.0549], ["Ga", 0.3338, 0.4997, 0.0556], ["Ga", 0.5016, 0.8342, 0.0547], ["Ga", 0.4997, 0.3348, 0.0561], ["Ga", 0.6681, 0.6681, 0.0543], ["Ga", 0.8346, 0.9999, 0.0545], ["Ga", 0.6677, 0.1659, 0.0557], ["Ga", 0.8343, 0.5023, 0.0558], ["Ga", 0.0002, 0.8335, 0.055], ["Ga", 0.0012, 0.3329, 0.0556], ["N", 0.0, 0.5, 0.0689], ["N", 0.1667, 0.8333, 0.0689], ["N", 0.0, 0.0, 0.0689], ["N", 0.1667, 0.3333, 0.0689], ["N", 0.3333, 0.6667, 0.0689], ["N", 0.3333, 0.1667, 0.0689], ["N", 0.5, 0.5, 0.0689], ["N", 0.6667, 0.8333, 0.0689], ["N", 0.5, 0.0, 0.0689], ["N", 0.6667, 0.3333, 0.0689], ["N", 0.8333, 0.6667, 0.0689], ["N", 0.8333, 0.1667, 0.0689], ["Ga", 0.0, 0.5, 0.1105], ["Ga", 0.1667, 0.8333, 0.1105], ["Ga", 0.0, 0.0, 0.1105], ["Ga", 0.1667, 0.3333, 0.1105], ["Ga", 0.3333, 0.6667, 0.1105], ["Ga", 0.3333, 0.1667, 0.1105], ["Ga", 0.5, 0.5, 0.1105], ["Ga", 0.6667, 0.8333, 0.1105], ["Ga", 0.5, 0.0, 0.1105], ["Ga", 0.6667, 0.3333, 0.1105], ["Ga", 0.8333, 0.6667, 0.1105], ["Ga", 0.8333, 0.1667, 0.1105], ["N", 0.1667, 0.6667, 0.1242], ["N", 0.3333, 1.0, 0.1242], ["N", 0.1667, 0.1667, 0.1242], ["N", 0.3333, 0.5, 0.1242], ["N", 0.5, 0.8333, 0.1242], ["N", 0.5, 0.3333, 0.1242], ["N", 0.6667, 0.6667, 0.1242], ["N", 0.8333, 1.0, 0.1242], ["N", 0.6667, 0.1667, 0.1242], ["N", 0.8333, 0.5, 0.1242], ["N", 0.0, 0.8333, 0.1242], ["N", 1.0, 0.3333, 0.1242], ["Ga", 0.1667, 0.6667, 0.1658], ["Ga", 0.3333, 1.0, 0.1658], ["Ga", 0.1667, 0.1667, 0.1658], ["Ga", 0.3333, 0.5, 0.1658], ["Ga", 0.5, 0.8333, 0.1658], ["Ga", 0.5, 0.3333, 0.1658], ["Ga", 0.6667, 0.6667, 0.1658], ["Ga", 0.8333, 1.0, 0.1658], ["Ga", 0.6667, 0.1667, 0.1658], ["Ga", 0.8333, 0.5, 0.1658], ["Ga", 0.0, 0.8333, 0.1658], ["Ga", 1.0, 0.3333, 0.1658], ["N", 0.0, 0.5, 0.1794], ["N", 0.1667, 0.8333, 0.1794], ["N", 0.0, 0.0, 0.1794], ["N", 0.1667, 0.3333, 0.1794], ["N", 0.3333, 0.6667, 0.1794], ["N", 0.3333, 0.1667, 0.1794], ["N", 0.5, 0.5, 0.1794], ["N", 0.6667, 0.8333, 0.1794], ["N", 0.5, 0.0, 0.1794], ["N", 0.6667, 0.3333, 0.1794], ["N", 0.8333, 0.6667, 0.1794], ["N", 0.8333, 0.1667, 0.1794], ["Ga", 0.0, 0.5, 0.2211], ["Ga", 0.1667, 0.8333, 0.2211], ["Ga", 0.0, 0.0, 0.2211], ["Ga", 0.1667, 0.3333, 0.2211], ["Ga", 0.3333, 0.6667, 0.2211], ["Ga", 0.3333, 0.1667, 0.2211], ["Ga", 0.5, 0.5, 0.2211], ["Ga", 0.6667, 0.8333, 0.2211], ["Ga", 0.5, 0.0, 0.2211], ["Ga", 0.6667, 0.3333, 0.2211], ["Ga", 0.8333, 0.6667, 0.2211], ["Ga", 0.8333, 0.1667, 0.2211], ["N", 0.1667, 0.6667, 0.2347], ["N", 0.3333, 1.0, 0.2347], ["N", 0.1667, 0.1667, 0.2347], ["N", 0.3333, 0.5, 0.2347], ["N", 0.5, 0.8333, 0.2347], ["N", 0.5, 0.3333, 0.2347], ["N", 0.6667, 0.6667, 0.2347], ["N", 0.8333, 1.0, 0.2347], ["N", 0.6667, 0.1667, 0.2347], ["N", 0.8333, 0.5, 0.2347], ["N", 0.0, 0.8333, 0.2347], ["N", 1.0, 0.3333, 0.2347], ["H", 0.3333, 1.0, 0.2564], ["H", 0.1667, 0.1667, 0.2564], ["H", 0.3333, 0.5, 0.2564], ["H", 0.5, 0.8333, 0.2564], ["H", 0.6667, 0.6667, 0.2564], ["H", 0.6667, 0.1667, 0.2564], ["H", 0.8333, 0.5, 0.2564], ["H", 0.0, 0.8333, 0.2564], ["H", 1.0, 0.3333, 0.2564], ["O", 0.9531, 0.5721, 0.771], ["Mg", 0.6979, 0.3594, 0.8871], ["Al", 0.3248, 0.6507, 0.8898], ["Al", 0.1026, 0.8984, 0.7079], ["O", 0.1647, 0.3744, 0.6327], ["O", 0.7233, 0.5406, 0.736], ["O", 0.9573, 0.0327, 0.8995], ["O", 0.3658, 0.2855, 0.681], ["Al", 0.8907, 0.1355, 0.885], ["Mg", 0.5233, 0.3746, 0.7584], ["O", 0.4775, 0.813, 0.9008], ["Mg", 0.5772, 0.3736, 0.8316], ["O", 0.9575, 0.975, 0.6361], ["Al", 0.1598, 0.4002, 0.7108], ["O", 0.0549, 0.8613, 0.9055], ["Mg", 0.0892, 0.7476, 0.7965], ["O", 0.1311, 0.4804, 0.7402], ["O", 0.3323, 0.231, 0.7697], ["O", 0.0754, 0.22, 0.8052], ["O", 0.8394, 0.3637, 0.7322], ["O", 0.9427, 0.4387, 0.638], ["Al", 0.8372, 0.3886, 0.7696], ["Al", 0.1628, 0.6538, 0.9477], ["Mg", 0.9709, 0.0354, 0.8303], ["Mg", 0.247, 0.6046, 0.8276], ["Mg", 0.6706, 0.6814, 0.9416], ["O", 0.4518, 0.8154, 0.6866], ["N", 0.2866, 0.5376, 0.6859], ["O", 0.5421, 0.2829, 0.7232], ["Al", 0.1199, 0.0409, 0.8893], ["Al", 0.3365, 0.5047, 0.9466], ["Al", 0.4122, 0.1796, 0.8899], ["O", 0.3028, 0.6373, 0.9624], ["Mg", 0.1516, 0.1898, 0.6837], ["Al", 0.5761, 0.1409, 0.6599], ["O", 0.7345, 0.3263, 0.8416], ["Mg", 0.3822, 0.9128, 0.717], ["O", 0.3893, 0.2243, 0.8229], ["Al", 0.9059, 0.4868, 0.8424], ["Al", 0.9981, 0.4788, 0.8998], ["Mg", 0.5794, 0.9314, 0.9324], ["O", 0.8715, 0.1792, 0.9615], ["O", 0.6741, 0.3439, 0.9652], ["Mg", 0.3859, 0.09, 0.7841], ["O", 0.4311, 0.6622, 0.7391], ["N", 0.4783, 0.4961, 0.6376], ["Mg", 0.1906, 0.8082, 0.8837], ["Al", 0.656, 0.9338, 0.815], ["O", 0.9793, 0.3074, 0.9019], ["Mg", 0.5064, 0.6049, 0.8165], ["Al", 0.3935, 0.1749, 0.7042], ["Mg", 0.9407, 0.155, 0.7724], ["N", 0.8495, 0.6672, 0.9562], ["Al", 0.7184, 0.4024, 0.7156], ["Mg", 0.9754, 0.8267, 0.6573], ["O", 0.0453, 0.4544, 0.837], ["Al", 0.6443, 0.6557, 0.6522], ["O", 0.3525, 0.6799, 0.6355], ["N", 0.5513, 0.0301, 0.812], ["O", 0.5581, 0.5512, 0.7764], ["O", 0.6854, 0.8601, 0.958], ["Al", 0.8491, 0.2446, 0.9301], ["O", 0.4118, 0.9548, 0.7573], ["N", 0.6693, 0.6991, 0.8998], ["Al", 0.8173, 0.9901, 0.6503], ["O", 0.1911, 0.2661, 0.7244], ["O", 0.2644, 0.1707, 0.9076], ["Mg", 0.275, 0.5699, 0.7691], ["O", 0.7334, 0.2439, 0.6785], ["O", 0.8925, 0.5142, 0.8783], ["O", 0.8802, 0.8519, 0.849], ["O", 0.445, 0.6212, 0.8604], ["N", 0.6645, 0.3451, 0.7854], ["O", 0.7993, 0.5109, 0.6859], ["Al", 0.5711, 0.7069, 0.7627], ["O", 0.7794, 0.9966, 0.6854], ["Al", 0.8394, 0.7123, 0.8279], ["O", 0.3054, 0.4895, 0.8055], ["O", 0.2444, 0.0474, 0.7263], ["O", 0.863, 0.2712, 0.7944], ["O", 0.8001, 0.6656, 0.638], ["O", 0.6096, 0.6561, 0.6903], ["Al", 0.7534, 0.6873, 0.7162], ["O", 0.3279, 0.1564, 0.6326], ["O", 0.2543, 0.7149, 0.7926], ["O", 0.9582, 0.6499, 0.8291], ["Al", 0.9866, 0.2892, 0.8231], ["N", 0.0266, 0.2833, 0.6852], ["O", 0.8817, 0.7649, 0.7918], ["O", 0.8227, 0.9836, 0.7989], ["N", 0.6555, 0.8232, 0.6379], ["N", 0.5348, 0.7818, 0.794], ["O", 0.4988, 0.5372, 0.9612], ["Mg", 0.8636, 0.8076, 0.8879], ["O", 0.1593, 0.7683, 0.7085], ["Al", 0.8641, 0.8888, 0.7727], ["O", 0.2092, 0.3428, 0.9613], ["O", 0.8591, 0.1556, 0.6337], ["Mg", 0.2239, 0.7067, 0.6715], ["Al", 0.787, 0.4038, 0.6583], ["Al", 0.5258, 0.189, 0.9494], ["Al", 0.8333, 0.4934, 0.9528], ["Al", 0.451, 0.6632, 0.7025], ["O", 0.0274, 0.0256, 0.7617], ["Mg", 0.2101, 0.1754, 0.9462], ["Al", 0.9956, 0.3134, 0.6501], ["N", 0.3366, 0.0142, 0.8703], ["Mg", 0.278, 0.3008, 0.8039], ["N", 0.6164, 0.3097, 0.6388], ["N", 0.9164, 0.8348, 0.7025], ["O", 0.5291, 0.036, 0.9604], ["Mg", 0.4942, 0.5093, 0.8864], ["O", 0.0019, 0.5185, 0.9642], ["Al", 0.3201, 0.5078, 0.6501], ["O", 0.5221, 0.3534, 0.8751], ["N", 0.0304, 0.9932, 0.9585], ["N", 0.1594, 0.6322, 0.9098], ["Mg", 0.8711, 0.0105, 0.9412], ["O", 0.7536, 0.082, 0.912], ["Mg", 0.4584, 0.9328, 0.8544], ["Al", 0.0216, 0.8339, 0.9445], ["Mg", 0.8423, 0.2027, 0.7063], ["O", 0.5329, 0.9977, 0.6353], ["N", 0.4183, 0.0551, 0.6814], ["O", 0.9032, 0.1597, 0.8491], ["O", 0.158, 0.8058, 0.9602], ["O", 0.6377, 0.9089, 0.8527], ["Al", 0.6793, 0.2177, 0.8089], ["Al", 0.1888, 0.1441, 0.7477], ["O", 0.2217, 0.949, 0.8075], ["O", 0.3427, 0.5169, 0.9101], ["Al", 0.5884, 0.7753, 0.8776], ["O", 0.6667, 0.5761, 0.8293], ["Al", 0.4274, 0.8668, 0.7869], ["O", 0.1437, 0.0079, 0.6767], ["Al", 0.271, 0.0575, 0.8375], ["Al", 0.2724, 0.0039, 0.6556], ["Mg", 0.0342, 0.5817, 0.7328], ["O", 0.5508, 0.2041, 0.9132], ["Al", 0.8318, 0.95, 0.7171], ["O", 0.3755, 0.1817, 0.9633], ["Al", 0.4561, 0.3221, 0.6488], ["Mg", 0.7543, 0.5728, 0.7782], ["N", 0.7361, 0.8044, 0.7435], ["O", 0.284, 0.7316, 0.8595], ["Al", 0.5056, 0.8378, 0.6506], ["N", 0.1672, 0.8241, 0.6416], ["O", 0.1364, 0.0797, 0.8531], ["O", 0.834, 0.3945, 0.9233], ["O", 0.8541, 0.0953, 0.7367]]}, "definitions": "The barrier for holes is the channel's valence edge less the insulator's, and that for electrons is the insulator's conduction edge less the channel's. By our own rule, the glass's valence edge passes over one filled level for every 20 anions, which in oxides usually puts it 0.2 to 0.7 eV under the highest, and with nitrogen can put it further. Its conduction edge passes over up to as many empty levels that are spread over fewer than ten atoms.", "run_times": ["r²SCAN and HSE06 on the channel's crystal (4 atoms): 11 s on 16 vCPUs (Intel Xeon).", "melt, quench and vibrations of the glass with PET-MAD, 6 runs (131 atoms): 2,327 to 3,266 s each on 4 vCPUs (AMD EPYC).", "r²SCAN relaxation of the glass in the DFT code, 6 runs (131 atoms): 96 to 586 s each on 16 vCPUs (AMD EPYC, Intel Xeon).", "levels of the glass in the DFT code, once with HSE06 and twice with dielectric-dependent PBE0, 6 runs (131 atoms): 287 to 531 s each on 16 vCPUs (AMD EPYC, Intel Xeon).", "melt and quench of the insulator on the channel with PET-MAD, 10 runs (318 atoms): 1,454 to 3,241 s each on 16 vCPUs (AMD EPYC, Intel Xeon).", "r²SCAN relaxation of the stack in the DFT code, 10 runs (408 atoms): 329 to 1,126 s each on 16 vCPUs (AMD EPYC, Intel Xeon)."]}